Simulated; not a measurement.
{"formula": "Sn4TeS3", "space_group": "Pm", "property": "effective masses", "method": {"name": "r²SCAN+rVV10 without spin–orbit coupling or phonons, as the bare bands' conductivity masses, averaged over each edge's carriers at 300 K", "program": "The DFT code and BoltzTraP2 26.3.1", "known_error": "In our tests against HSE06 with spin–orbit coupling, r²SCAN's mean masses were 8% off for the electrons of 12 semiconductors and 13% off for the holes of nine, which were mostly too light."}, "notes": ["The layers lie in the ab plane.", "A carrier's mass is the harmonic mean over directions.", "The distance to the next band is the least at one k-point, among the states within 0.1 eV of the edge.", "Spin–orbit coupling on its heavy atoms can change the masses markedly.", "Coordinates of k are in the reciprocal axes of the conventional cell.", "The remaining notes are on the crystal's structure and ground state.", "Without spin–orbit coupling, a narrow gap in r²SCAN+rVV10 of a compound of Sb, Te, Hg or Tl can be too wide as well as too narrow."], "caution": "Some of these results are doubtful; see the notes after them.", "values": {"electron_mass_mₑ": 0.49, "electron_masses_by_direction_mₑ": {"at 10° from the normal to the bc plane": 0.26, "at 10° from c": 0.76, "along b": 0.99}, "electron_mass_within_layers_mₑ": 0.42, "electron_density_of_states_mass_mₑ": 0.79, "effective_density_of_conduction_states_at_300_K_per_cm3": 1.8e+19, "conduction_bottom_at": "zone-boundary point k = (0, 0.5, 0)", "distance_to_the_next_conduction_band_eV": 0.13, "hole_mass_mₑ": 0.46, "hole_masses_by_direction_mₑ": {"along b": 0.22, "at 2° from a": 0.56, "at 2° from the normal to the ab plane": 11}, "hole_mass_within_layers_mₑ": 0.31, "hole_density_of_states_mass_mₑ": 1.2, "effective_density_of_valence_states_at_300_K_per_cm3": 3.3e+19, "valence_top_at": "zone-boundary point k = (0.5, 0, 0)", "distance_to_the_next_valence_band_eV": 0.73}, "structure": {"cell": {"a": 4.664, "b": 4.065, "c": 11.295, "beta": 90.16}, "sites": [["Sn", "1a", 0, 0, 0], ["Sn", "1a", 0.1955, 0, 0.4691], ["Sn", "1b", 0.4037, 0.5, 0.7254], ["Sn", "1b", 0.702, 0.5, 0.2116], ["Te", "1a", 0.8493, 0, 0.7415], ["S", "1a", 0.3414, 0, 0.2413], ["S", "1b", 0.351, 0.5, 0.9572], ["S", "1b", 0.8361, 0.5, 0.4359]], "relaxed_in": "r²SCAN+rVV10", "starting_structure": "a calculated one, made by putting other elements into a structure from the Materials Project or the Crystallography Open Database and relaxing it with the learned potential PET-OMat"}, "ground_state": {"method": "r²SCAN+rVV10", "program": "dft", "energy_above_hull_meV_per_atom": 32, "magnetic_order": "none"}, "notes_on_the_results": {"notes": ["A check of the slopes at some points suggests that the interpolation makes the electrons about 9% too light."]}, "run_times": {"this_property": ["r²SCAN+rVV10 single point with band energies, 6 runs (8 atoms, 100 k-points): from 9 s (bands at 63 k-points) to 16 s (bands at 320 k-points) on 16 vCPUs (AMD EPYC), summing to 75 s.", "BoltzTraP2, band interpolation and Boltzmann transport (8 atoms, 4 bands, 638 irreducible k-points): 30 s on 4 vCPUs (AMD EPYC).", "Together these used 22 vCPU-minutes."]}}